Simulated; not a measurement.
{"formula": "Mg12Zn2In5", "space_group": "C2/m", "property": "electric field gradients and quadrupole couplings", "method": {"name": "r²SCAN", "program": "dft", "known_error": "In our tests on 74 crystals, 83 quadrupole couplings of various elements lay typically 10% from the measured ones, and within 25% four times in five, though small ones can be far off."}, "notes": ["The gradients are for atoms at rest. Vzz is the tensor's principal value of largest size. A coupling is the size of eQVzz/h, for the isotope's tabulated quadrupole moment Q (Stone, IAEA, INDC(NDS)-0833, 2021). A site's number counts its element's sites in the structure's order.", "Spin–orbit coupling is left out, which can move the gradients at and beside In. In our tests it moved some heavy elements' by next to nothing, and Bi's in Bi₂Se₃ by over half."], "caution": "Some of these results are doubtful; see the notes after them.", "values": {"sites": {"Mg1": {"Vzz_1e21_V_per_m2": -0.74, "asymmetry": 0.4, "isotope": "25Mg", "quadrupole_coupling_size_MHz": 3.57, "highest_NQR_line_MHz": 1.04}, "Mg2": {"Vzz_1e21_V_per_m2": -0.48, "asymmetry": 0.15, "isotope": "25Mg", "quadrupole_coupling_size_MHz": 2.31, "highest_NQR_line_MHz": 0.69}, "Mg3": {"Vzz_1e21_V_per_m2": -0.45, "asymmetry": 0.72, "isotope": "25Mg", "quadrupole_coupling_size_MHz": 2.15, "highest_NQR_line_MHz": 0.594}, "Mg4": {"Vzz_1e21_V_per_m2": 0.97, "asymmetry": 0.81, "isotope": "25Mg", "quadrupole_coupling_size_MHz": 4.65, "highest_NQR_line_MHz": 1.27}, "Zn": {"Vzz_1e21_V_per_m2": 2.13, "asymmetry": 0.64, "isotope": "67Zn", "quadrupole_coupling_size_MHz": 6.29, "highest_NQR_line_MHz": 1.77}, "In1": {"Vzz_1e21_V_per_m2": 5.54, "asymmetry": 0.19, "Vzz_axis": "towards a neighbouring In", "isotope": "115In", "quadrupole_coupling_size_MHz": 104, "highest_NQR_line_MHz": 17.2}, "In2": {"Vzz_1e21_V_per_m2": 5.13, "asymmetry": 0.4, "Vzz_axis": "at 42° to its shortest bond (to Mg)", "isotope": "115In", "quadrupole_coupling_size_MHz": 95.8, "highest_NQR_line_MHz": 15.8}, "In3": {"Vzz_1e21_V_per_m2": 5.4, "asymmetry": 0.98, "isotope": "115In", "quadrupole_coupling_size_MHz": 101, "highest_NQR_line_MHz": 15.4}}}, "structure": {"cell": {"a": 12.596, "b": 8.909, "c": 7.544, "beta": 90.89}, "sites": [["Mg", "4i", 0.0965, 0, 0.1137], ["Mg", "4i", 0.4461, 0, 0.2728], ["Mg", "8j", 0.1104, 0.2844, 0.3733], ["Mg", "8j", 0.1497, 0.1853, 0.7673], ["Zn", "4g", 0, 0.2845, 0], ["In", "2c", 0, 0, 0.5], ["In", "4i", 0.2398, 0, 0.43], ["In", "4i", 0.3287, 0, 0.9282]], "relaxed_in": "r²SCAN", "starting_structure": "a calculated one from the Alexandria database"}, "ground_state": {"method": "r²SCAN", "program": "dft", "energy_above_hull_meV_per_atom": 85, "magnetic_order": "none"}, "notes_on_the_results": {"notes": ["At In2, a coarser mesh of k-points changes the gradient by 6%.", "By Löwdin's projections, In1's p orbital along the axis of Vzz holds 0.83 electrons, and the two across it 1.22 each on average; In2's p orbital along the axis of Vzz holds 1.01 electrons, and the two across it 1.18 each on average; In3's p orbital along the axis of Vzz holds 1.01 electrons, and the two across it 1.19 each on average. These counts move charge from anions to cations, so they compare only between sites with like neighbours, and to about 0.03 electron. In our tests such counts followed large changes of a gradient, but not always those of about 10%.", "At Mg1, Mg2, Mg3, Mg4 and Zn, a coarser mesh of k-points may change the gradient by up to a quarter, or by 0.04 × 10²¹ V/m² where it is small.", "Where the asymmetry is near 1, Vzz's sign and axis say little."]}, "run_times": {"this_property": ["r²SCAN single point with electric field gradients, 2 runs (19 atoms): 34 s (240 k-points) and 49 s (480 k-points) on 16 vCPUs (Intel Xeon).", "r²SCAN single point (19 atoms, 240 k-points): 44 s on 16 vCPUs (Intel Xeon).", "Together these used 34 vCPU-minutes."]}}